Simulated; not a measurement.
{"guest": "Cl", "face": "γ-TiAl(110)", "about": "Cl on the face and between the atoms under it. That bears on whether it gathers at the face of a growing film of TiAl, or is buried in it. The face was cut from the crystal with a = 2.81, c = 4.06 Å, with Al outermost. Its indices are those of the usual four-atom cell, whose a is √2 times that one. In r²SCAN+rVV10 a thinner clean slab has a lower magnetic state, which isn't used.", "coverage": "1 Cl atom in the cell, or 1.5 on each nm²", "method": "Plane-wave PAW DFT in VASP 6.6.1, with its usual datasets at 450 eV. rev-vdW-DF2 made the structures, from the proposals of the learned potential PET-MAD. RPBE, BEEF-vdW and r²SCAN+rVV10 are single points on those, with all lengths scaled to each one's own lattice. The face is an ideal one, in a small cell with no other defect, and energies are electronic unless they say otherwise. The slab is Al30Ti24, 11.2 Å thick with its lowest 18 atoms held, in a cell of 0.68 nm² by 24.7 Å. Its k-mesh is 3×3 for structures and 4×4 shifted for energies, which are extrapolated from a Gaussian smearing of 0.2 eV, and have a dipole correction. The slab's runs have no spin, and each state was tested for a magnet from one start in rev-vdW-DF2. Against rev-vdW-DF2's, lengths are +1.2% in RPBE, +0.4% in BEEF-vdW, +0.0% in r²SCAN+rVV10. A depth is measured from the surface that a ball of radius 4 Å traces as it rolls over the film's nuclei. An atom is on the face where that is negative, shallow down to 2.15 Å, and deep from there to 5 Å.", "search": "PET-MAD relaxed 118 starts of the atom, on the face and under it, and found 8 minima that leave the other atoms on their sites. DFT relaxed the lowest few of each zone. A zone's state is the lowest that ended there. Any structure in which whole planes of the film had slid was set aside, even if lower, since these values are for the unfaulted film. PET-MAD then tried 43 bands between near minima, and 48 pushes of the atom. A top is the highest saddle that DFT converged on the lowest route that was found between two states, and was followed down on both sides. A route may begin at any site on the face whose depth is less than −0.8 Å, since moves along the face are taken to be easier. A lower state or route may exist, and a hop this near the face needn't have the bulk's barrier. Last, as a test, each buried state with a film atom over 0.6 Å off its clean site was shaken at random, by about 0.08 Å an atom, and relaxed again. One such shake can miss an unstable state.", "known_errors": ["Our check against measurements, mostly quoted ones, had only lone atoms in pure metals, with no halogen and only two on a lattice site. It added the interstitials' zero-point energies. For the deepest H's energy against the enthalpy of solution in the bulk, in 14 cases (H), rev-vdW-DF2 was off by a mean 0.11 eV (24% of their mean size), and by 21% in the changes between them, which met our mark. The first figure is 42% in RPBE, 52% in BEEF-vdW and 23% in r²SCAN+rVV10. For the face's state against the deepest, beside the enthalpy of segregation, in 15 cases (C, S, Si and H), rev-vdW-DF2 was off by a mean 0.29 eV (23% of their mean size), and by 56% in the changes between them, which missed our mark. The first figure is 25% in RPBE, 25% in BEEF-vdW and 30% in r²SCAN+rVV10. Those on a lattice site were off by 0.70 eV (50%) and 0.75 eV (79%), against measurements that we had marked beforehand as weak.", "For the barriers against measured ones, most of which are of diffusion in the bulk and were set beside the inner hop's, in 15 cases (C, H, N and O), rev-vdW-DF2 was off by a mean 0.24 eV (18% of their mean size), and by 34% in the changes between them, which missed our mark. The first figure is 17% in RPBE, 19% in BEEF-vdW and 19% in r²SCAN+rVV10.", "In random samples, the differences between a case's states and tops moved by a mean 0.01 eV (1% of their mean size) and at most 0.10 eV, in 174 cases, with two more k-points each way in rev-vdW-DF2. Lone atoms' formation energies then moved by a mean 0.01 eV (1% of their mean size) and at most 0.14 eV, in 171 cases. The Bader charges' grid wasn't tested.", "Our DFT code, a second code with its own datasets, differed on the energies between states and tops by a mean 0.02 eV (1% of their mean size) and at most 0.14 eV, in 122 cases, and in r²SCAN+rVV10 by a mean 0.02 eV (1% of their mean size) and at most 0.15 eV, in 122 cases. It didn't repeat the formation energies.", "On lattice sites, a larger slab moved those differences in rev-vdW-DF2 by a mean 0.11 eV (13% of their mean size) and at most 0.53 eV, in 18 cases, and the formation energies by a mean 0.09 eV (5% of their mean size) and at most 0.59 eV, in 20 cases.", "Between the atoms, a larger slab moved those differences in rev-vdW-DF2 by a mean 0.08 eV (4% of their mean size) and at most 0.37 eV, in 9 cases, and the formation energies by a mean 0.05 eV (4% of their mean size) and at most 0.20 eV, in 9 cases.", "With three times the starts, on the same potential, 1 of 119 states and 1 of 15 tops were new or over 0.05 eV lower."], "states": {"on the face": {"formation_energy_eV": {"from": "HCl less ½ H2, in the gas", "rev-vdW-DF2": -1.38, "RPBE": -1.05, "BEEF-vdW": -1.32, "r²SCAN+rVV10": -1.38, "range": "0.33 eV, 26% of their mean size", "signs": "agree"}, "in_rev-vdW-DF2": {"depth_Å": -2.17, "height_over_the_clean_face's_outermost_atoms_Å": 1.98, "nearest_neighbours_Å": {"Al": [2.4, 2.4]}, "bader_charge_e": -0.87, "largest_move_of_a_film_atom_Å": 0.08, "strain_energy_of_the_film_without_its_guests_on_the_structures_mesh_eV": 0.06, "wavenumbers_cm-1": "64 89 213", "it_and_its_neighbours_Å": "Cl 0.00 0.00 1.98; Al 0.44 -1.37 0.07; Al -0.50 1.35 0.07"}}, "shallow": {"formation_energy_eV": {"from": "HCl less ½ H2, in the gas", "rev-vdW-DF2": 2.35, "RPBE": 3.08, "BEEF-vdW": 2.9, "r²SCAN+rVV10": 2.77, "range": "0.73 eV, 26% of their mean size", "signs": "agree"}, "energy_over_that_on_the_face_eV": {"rev-vdW-DF2": 3.72, "RPBE": 4.13, "BEEF-vdW": 4.22, "r²SCAN+rVV10": 4.15, "range": "0.50 eV, 12% of their mean size", "signs": "agree"}, "in_rev-vdW-DF2": {"depth_Å": 2.11, "height_over_the_clean_face's_outermost_atoms_Å": -2.61, "nearest_neighbours_Å": {"Al": [2.2], "Ti": [2.33, 2.33, 2.33, 2.34]}, "bader_charge_e": -1.29, "largest_move_of_a_film_atom_Å": 0.85, "strain_energy_of_the_film_without_its_guests_on_the_structures_mesh_eV": 2.62, "wavenumbers_cm-1": "321 332 343", "it_and_its_neighbours_Å": "Cl 0.00 0.00 -2.61; Al -2.10 -0.65 -2.63; Ti 1.32 -1.10 -4.19; Ti 1.35 -1.06 -1.04; Ti 0.24 1.71 -1.05; Ti 0.27 1.71 -4.18"}}, "deep": {"formation_energy_eV": {"from": "HCl less ½ H2, in the gas", "rev-vdW-DF2": 2.77, "RPBE": 3.51, "BEEF-vdW": 3.33, "r²SCAN+rVV10": 3.21, "range": "0.74 eV, 23% of their mean size", "signs": "agree"}, "energy_over_that_on_the_face_eV": {"rev-vdW-DF2": 4.15, "RPBE": 4.56, "BEEF-vdW": 4.65, "r²SCAN+rVV10": 4.59, "range": "0.50 eV, 11% of their mean size", "signs": "agree"}, "in_rev-vdW-DF2": {"depth_Å": 4.92, "height_over_the_clean_face's_outermost_atoms_Å": -5.41, "nearest_neighbours_Å": {"Al": [2.15], "Ti": [2.31, 2.31, 2.31, 2.32]}, "bader_charge_e": -1.31, "largest_move_of_a_film_atom_Å": 0.81, "strain_energy_of_the_film_without_its_guests_on_the_structures_mesh_eV": 2.82, "wavenumbers_cm-1": "333 338 372", "it_and_its_neighbours_Å": "Cl 0.00 0.00 -5.41; Al -2.05 -0.67 -5.43; Ti 1.35 -1.11 -3.90; Ti 0.30 1.73 -3.91; Ti 1.28 -1.13 -6.96; Ti 0.26 1.70 -6.97"}}}, "barriers": {"rates": "By transition-state theory for one atom, at kT/h over the highest in free energy of the top and the two states, with no tunnelling or count of equivalent paths. Only that atom vibrates, harmonically and as in rev-vdW-DF2, with modes under 50 cm⁻¹ raised to that. At a top it has the two modes across its own motion.", "°C": [200, 300, 400], "from the face to the shallow state": {"route": "PET-MAD's route has 2 saddles, of which DFT tried the highest 2.", "inward": {"barrier_eV": {"rev-vdW-DF2": 3.92, "RPBE": 4.3, "BEEF-vdW": 4.35, "r²SCAN+rVV10": 4.33, "range": "0.43 eV, 10% of their mean size"}, "rev-vdW-DF2_zero_point_change_to_the_top_eV": 0.01, "rev-vdW-DF2_prefactor_at_300_°C_per_s": "7.1e+11", "log10_rate_constant_per_s": {"rev-vdW-DF2": [-29.9, -22.7, -17.5], "RPBE": [-34.0, -26.0, -20.4], "BEEF-vdW": [-34.6, -26.5, -20.8], "r²SCAN+rVV10": [-34.3, -26.3, -20.6], "range": [4.7, 3.8, 3.3]}}, "outward": {"rev-vdW-DF2_zero_point_change_to_the_top_eV": -0.03, "rev-vdW-DF2_prefactor_at_300_°C_per_s": "1.0e+13"}, "top_in_rev-vdW-DF2": {"depth_Å": 1.75, "height_over_the_clean_face's_outermost_atoms_Å": -2.2, "nearest_neighbours_Å": {"Ti": [2.31, 2.34, 2.37, 2.57], "Al": [2.4, 2.41]}, "bader_charge_e": -1.3, "largest_move_of_a_film_atom_Å": 1.22, "strain_energy_of_the_film_without_its_guests_on_the_structures_mesh_eV": 2.71, "wavenumbers_cm-1": "184 328", "it_and_its_neighbours_Å": "Cl 0.00 0.00 -2.20; Ti 0.34 -0.90 -0.10; Ti 0.38 -1.04 -4.26; Ti -0.65 1.90 -0.94; Al 2.01 1.19 -2.76; Al -2.32 -0.30 -2.77; Ti -0.56 1.68 -4.07"}, "minima_on_its_two_sides_in_rev-vdW-DF2": {"outer": {"is": "with one of the film's atoms moved by over 1.5 Å", "depth_Å": 1.4, "eV_against_the_top_on_the_structures_mesh": -0.47}, "inner": {"is": "shallow", "depth_Å": 2.08, "eV_against_the_top_on_the_structures_mesh": -0.2}}}, "from the shallow state to the deep state": {"route": "PET-MAD's route has 2 saddles, of which DFT tried the highest 2.", "inward": {"barrier_eV": {"rev-vdW-DF2": 1.97, "RPBE": 1.88, "BEEF-vdW": 1.9, "r²SCAN+rVV10": 2.0, "range": "0.12 eV, 6% of their mean size"}, "rev-vdW-DF2_zero_point_change_to_the_top_eV": -0.03, "rev-vdW-DF2_prefactor_at_300_°C_per_s": "9.9e+12", "log10_rate_constant_per_s": {"rev-vdW-DF2": [-7.8, -4.1, -1.5], "RPBE": [-6.8, -3.3, -0.8], "BEEF-vdW": [-7.0, -3.5, -1.0], "r²SCAN+rVV10": [-8.1, -4.4, -1.8], "range": [1.3, 1.1, 1.0]}}, "outward": {"barrier_eV": {"rev-vdW-DF2": 1.54, "RPBE": 1.45, "BEEF-vdW": 1.47, "r²SCAN+rVV10": 1.57, "range": "0.12 eV, 8% of their mean size"}, "rev-vdW-DF2_zero_point_change_to_the_top_eV": -0.03, "rev-vdW-DF2_prefactor_at_300_°C_per_s": "1.1e+13", "log10_rate_constant_per_s": {"rev-vdW-DF2": [-3.1, -0.3, 1.7], "RPBE": [-2.1, 0.5, 2.4], "BEEF-vdW": [-2.3, 0.4, 2.3], "r²SCAN+rVV10": [-3.4, -0.5, 1.5], "range": [1.3, 1.0, 0.9]}}, "top_in_rev-vdW-DF2": {"depth_Å": 4.15, "height_over_the_clean_face's_outermost_atoms_Å": -4.56, "nearest_neighbours_Å": {"Al": [2.14, 2.51, 2.54], "Ti": [2.18, 2.51, 2.55]}, "bader_charge_e": -1.36, "largest_move_of_a_film_atom_Å": 0.82, "strain_energy_of_the_film_without_its_guests_on_the_structures_mesh_eV": 3.22, "wavenumbers_cm-1": "170 390", "it_and_its_neighbours_Å": "Cl 0.00 0.00 -4.56; Al -1.38 0.91 -5.93; Ti 1.99 -0.20 -3.70; Al -0.07 -2.30 -5.57; Ti 0.50 2.41 -4.06; Al -0.95 0.54 -2.27; Ti 1.32 -0.03 -6.74"}, "minima_on_its_two_sides_in_rev-vdW-DF2": {"outer": {"is": "with one of the film's atoms moved by over 1.5 Å", "depth_Å": 2.7, "eV_against_the_top_on_the_structures_mesh": -2.01}, "inner": {"is": "deep", "depth_Å": 4.92, "eV_against_the_top_on_the_structures_mesh": -1.53}}}}, "doubts": ["Some of these results are doubtful; see the notes after them."], "notes_on_the_results": {"doubts": ["The shallow state isn't the lowest that was found. A structure with one of the film's atoms moved by over 1.5 Å lies 0.27 eV lower, in rev-vdW-DF2 on the structures' mesh, and such structures weren't sought for themselves.", "The deep state isn't the lowest that was found. A structure with one of the film's atoms moved by over 1.5 Å lies 0.48 eV lower, in rev-vdW-DF2 on the structures' mesh, and such structures weren't sought for themselves.", "The top before the deep state has a minimum on its outer side that lies 0.06 eV under that side's state, so the barrier from there is that much higher."]}, "run_times": ["rev-vdW-DF2 single points on a crystal at several volumes in VASP (2 atoms): 267 s on 16 vCPUs (Intel Xeon).", "RPBE single points on a crystal at several volumes in VASP (2 atoms): 44 s on 16 vCPUs (AMD EPYC).", "BEEF-vdW single points on a crystal at several volumes in VASP (2 atoms): 256 s on 16 vCPUs (Intel Xeon).", "r²SCAN+rVV10 single points on a crystal at several volumes in VASP (2 atoms): 143 s on 16 vCPUs (AMD EPYC).", "a search with the learned potential PET-MAD, 6 runs (54 to 55 atoms): 18 to 2,254 s each on 16 vCPUs (AMD EPYC, Intel Xeon).", "rev-vdW-DF2 relaxation of a slab in VASP, with the learned potential PET-MAD choosing the steps, 12 runs (54 to 55 atoms): 562 to 4,561 s each on 16 vCPUs (AMD EPYC, Intel Xeon).", "rev-vdW-DF2 single point on a slab in VASP, with Bader's charges by critic2, 6 runs (54 to 55 atoms): 474 to 708 s each on 16 vCPUs (AMD EPYC, Intel Xeon).", "RPBE, BEEF-vdW and r²SCAN+rVV10 single points on a slab in VASP, 6 runs (54 to 55 atoms): 2,292 to 3,414 s each on 16 vCPUs (AMD EPYC, Intel Xeon).", "rev-vdW-DF2 test for spin in VASP (54 atoms): 1,442 s on 16 vCPUs (AMD EPYC).", "rev-vdW-DF2 test for spin, force constants of a guest, and single point without it in VASP, 5 runs (55 atoms): 2,613 to 3,593 s each on 16 vCPUs (AMD EPYC, Intel Xeon).", "rev-vdW-DF2 search for a saddle in VASP, with the learned potential PET-MAD choosing the steps, 4 runs (55 atoms): 1,102 to 2,337 s each on 16 vCPUs (AMD EPYC).", "rev-vdW-DF2 relaxations from a saddle's two sides in VASP, with the learned potential PET-MAD choosing the steps, 2 runs (55 atoms): 1,781 to 8,462 s each on 16 vCPUs (AMD EPYC).", "rev-vdW-DF2 band between two minima in VASP, with the learned potential PET-MAD choosing the steps (55 atoms): 4,625 s on 32 vCPUs (AMD EPYC).", "rev-vdW-DF2 relaxation of a molecule, and its single points in four functionals, in VASP, 2 runs (2 atoms): 132 to 182 s each on 16 vCPUs (AMD EPYC)."]}